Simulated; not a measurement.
{"formula": "Ba2Si", "space_group": "P-62m", "property": "relaxed structure and formation energy", "method": {"name": "r²SCAN", "program": "dft", "known_error": "On alloys and other crystals with few anions or none in our tests, it missed measured formation enthalpies by 0.05 eV per atom and volumes by 1.5% on average. Its competing phases and elements may have used any of our builds. Put on one zero, their energies agreed within 0.13 meV per atom in nine of ten, but about one magnetic run in fifty ended in another state."}, "notes": ["A learned potential took the relaxation's first steps, and DFT finished it. No distortion of lower symmetry was looked for, except any that an order of spins or orbitals brings, so the crystal may be unstable against one.", "The hull is built from a list of measured and predicted phases of these elements, in the same method. Most of those were relaxed by a learned potential and then loosely by DFT, which in a few left the potential's cell as it was.", "A label such as Ba1 counts that element's sites, in the structure's order.", "The formation energy is relative to bcc Ba and diamond Si."], "caution": "Some of these results are doubtful; see the notes after them.", "structure": {"cell": {"a": 8.743, "c": 5.197}, "sites": [["Ba", "3f", 0.4089, 0, 0], ["Ba", "3g", 0.7378, 0, 0.5], ["Si", "1a", 0, 0, 0], ["Si", "2d", "1/3", "2/3", 0.5]], "relaxed_in": "r²SCAN", "before_relaxation": {"source": "a calculated one from the Alexandria database", "space_group": "P-62m", "cell": {"a": 8.791, "c": 5.204}, "sites": [["Ba", "3f", 0.4077, 0, 0], ["Ba", "3g", 0.7373, 0, 0.5], ["Si", "1a", 0, 0, 0], ["Si", "2d", "1/3", "2/3", 0.5]]}}, "values": {"formation_energy_eV_per_atom": -0.415, "energy_above_hull_meV_per_atom": 34, "cohesive_energy_eV_per_atom": 3.33, "band_gap_eV": 0.0, "states_at_fermi_level_per_eV_per_atom": 0.02, "unenhanced_sommerfeld_coefficient_mJ_per_K2_per_mol_of_atoms": 0.05, "density_g_per_cm3": 4.38, "volume_Å3_per_atom": 38.23, "magnetic_order": "none", "dimensions_of_bonding": 3, "is_polar": false, "nearest_neighbours_Å": {"Ba–Si": 3.27}, "neighbours": {"Ba1": "5 Si (1 at 3.58 and 4 at 3.71 Å) and 6 Ba (2 at 3.88 and 4 at 4.07 Å)", "Ba2": "4 Si (2 at 3.27 and 2 at 3.47 Å) and 8 Ba (2 at 3.88, 2 at 3.97 and 4 at 4.07 Å)", "Si1": "9 Ba (6 at 3.47 and 3 at 3.58 Å) [tricapped trigonal prism]", "Si2": "9 Ba (3 at 3.27 and 6 at 3.71 Å) [tricapped trigonal prism]"}, "lowest_mixture_of_other_formulas": [{"formula": "Ba5Si3", "space_group": "P4/ncc", "share_of_atoms": 0.889, "formation_energy_eV_per_atom": -0.457, "structure_is_from": "the Materials Project"}, {"formula": "Ba", "share_of_atoms": 0.111}], "energy_above_that_mixture_meV_per_atom": -9}, "measured": ["Measured on Ba2Si (Pnma): formation enthalpy -107 kJ/mol (powder, Knudsen effusion vapour pressures)."], "notes_on_the_results": {"notes": ["The states at the Fermi level are averaged over about 0.1 eV. The mesh of k-points doesn't resolve so few, so they and the Sommerfeld coefficient are only rough.", "The crystal lies 34 meV per atom above another structure of this formula, one from the Materials Project in space group Pnma. That structure has a formation energy of −0.448 eV per atom and 38.6 Å³ per atom, and is listed with 12 atoms in its primitive cell. On its own mesh of k-points, that structure's gap is 0.2 eV in r²SCAN (a full calculation, which looks between those k-points, may find it up to 1 eV narrower, or closed). The Materials Project or the COD lists a sample in that space group.", "No moments survive from a start with parallel spins.", "Any gap is under 0.05 eV, as the valence and conduction bands touch or nearly do.", "Its bands, in r²SCAN, touch or overlap only slightly, and that functional can close a real gap."]}, "run_times": {"relaxation_and_ground_state": ["The learned potential PET-MAD, first guess at the structure, which DFT may not use (9 atoms): 16 s on 4 vCPUs (Intel Xeon).", "r²SCAN single point, 3 runs (9 atoms, 45 k-points): from 8 s (light settings) to 26 s (spin-polarised) on 4 vCPUs (Intel Xeon), summing to 48 s.", "r²SCAN relaxation (9 atoms, 96 k-points, 5 steps): 28 s on 4 vCPUs (Intel Xeon).", "r²SCAN relaxation (9 atoms, 175 k-points, 3 steps): 5 s on 16 vCPUs (AMD EPYC).", "r²SCAN single point with band energies, 4 runs (9 atoms, 96 k-points): from 22 s (bands at 28 k-points) to 37 s (bands at 55 k-points) on 4 vCPUs (Intel Xeon), summing to 2.0 min.", "r²SCAN single point with band energies (9 atoms, 96 k-points, bands at 211 k-points): 17 s on 16 vCPUs (Intel Xeon).", "Together these used 20 vCPU-minutes."]}}